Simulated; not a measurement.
{"formula": "C16H28CoN2O8", "space_group": "P-1", "property": "effective masses", "method": {"name": "r²SCAN+rVV10 without spin–orbit coupling or phonons, as the bare bands' conductivity masses, averaged over each edge's carriers at 300 K", "program": "The DFT code and BoltzTraP2 26.3.1"}, "notes": ["A carrier's mass is the harmonic mean over directions.", "The distance to the next band is the least at one k-point, among the states within 0.1 eV of the edge.", "A density-of-states mass is that of one band with both spins which would hold as many carriers.", "The moments are held in their order, which a real crystal may have lost at 300 K. Another order, even of nearly the same energy, can halve or double a heavy mass.", "Values are capped at 50 mₑ. A heavier mass is only rough, and the interpolation's noise can make it far too light.", "Coordinates of k are in the reciprocal axes of the conventional cell.", "The remaining notes are on the crystal's structure and ground state.", "Without a U, the gap in r²SCAN+rVV10 of a compound with moments on an open d shell can be several times too narrow.", "r²SCAN+rVV10 can choose the wrong magnetic order, or give one to a crystal that really has none."], "caution": "Some of these results are doubtful; see the notes after them.", "structure": {"cell": {"a": 6.855, "b": 7.439, "c": 9.043, "alpha": 79.68, "beta": 69.39, "gamma": 86.24}, "sites": [["N", "2i", 0.0575, 0.1115, 0.1839], ["H", "2i", 0.0302, 0.3942, 0.1111], ["H", "2i", 0.0639, 0.4921, 0.6305], ["H", "2i", 0.1452, 0.7461, 0.1919], ["H", "2i", 0.1493, 0.7602, 0.6268], ["H", "2i", 0.1899, 0.0507, 0.3656], ["H", "2i", 0.2019, 0.9909, 0.6177], ["H", "2i", 0.2342, 0.3326, 0.1899], ["H", "2i", 0.2672, 0.4281, 0.4618], ["H", "2i", 0.2755, 0.7247, 0.3316], ["H", "2i", 0.3553, 0.0183, 0.1734], ["H", "2i", 0.3816, 0.4333, 0.9019], ["H", "2i", 0.3971, 0.1988, 0.6407], ["H", "2i", 0.4064, 0.4311, 0.6634], ["H", "2i", 0.4235, 0.1931, 0.9395], ["Co", "1a", 0, 0, 0], ["C", "2i", 0.1491, 0.7968, 0.297], ["C", "2i", 0.1518, 0.8624, 0.6992], ["C", "2i", 0.1542, 0.2949, 0.1141], ["C", "2i", 0.1642, 0.3794, 0.5839], ["C", "2i", 0.1961, 0.9984, 0.2583], ["C", "2i", 0.3103, 0.8106, 0.7829], ["C", "2i", 0.3025, 0.317, 0.6817], ["C", "2i", 0.3045, 0.3001, 0.9464], ["O", "2i", 0.0427, 0.2393, 0.5723], ["O", "2i", 0.1838, 0.2746, 0.85], ["O", "2i", 0.2725, 0.8716, 0.9147], ["O", "2i", 0.4663, 0.7218, 0.7184]], "relaxed_in": "r²SCAN+rVV10", "starting_structure": "a measured one from the Crystallography Open Database"}, "values": {"electron_mass_mₑ": "over 50", "electron_masses_by_direction_mₑ": {"at 10° from c": "over 50", "at 8° from the normal to the bc plane": "over 50", "at 8° from the normal to the ac plane": "over 50"}, "electron_density_of_states_mass_mₑ": 18, "effective_density_of_conduction_states_at_300_K_per_cm3": 1.8e+21, "conduction_bottom_at": "zone-boundary point k = (0, 0, 0.5)", "distance_to_the_next_conduction_band_of_its_spin_eV": 0.88, "distance_to_the_conduction_bottom_of_the_other_spin_eV": 2.49, "hole_mass_mₑ": 19, "hole_masses_by_direction_mₑ": {"at 10° from c": 9.7, "at 9° from the normal to the bc plane": 20, "at 2° from the normal to the ac plane": "over 50"}, "hole_density_of_states_mass_mₑ": 7.0, "effective_density_of_valence_states_at_300_K_per_cm3": 4.7e+20, "valence_top_at": "zone-boundary point k = (0, 0.5, 0.5)", "distance_to_the_next_valence_band_of_its_spin_eV": 1.21, "distance_to_the_valence_top_of_the_other_spin_eV": 0.17}, "ground_state": {"method": "r²SCAN+rVV10", "program": "dft", "energy_above_hull_meV_per_atom": 199, "magnetic_order": "ferromagnetic", "kind_of_order_is_decided_in_this_method": false}, "notes_on_the_results": {"notes": ["Electrons, whose edge lies at the zone-boundary point k = (0, 0, 0.5): 470 mₑ at 10° from c, 910 at 8° from the normal to the bc plane and 1300 at 8° from the normal to the ac plane, with a harmonic mean of 740. Their density-of-states mass, that of one band with both spins which would hold as many carriers as all their valleys do, is 17.6 mₑ. At the edge's own wavevector, the next band of its spin lies 0.90 eV higher. Among the states within 0.1 eV of the edge, that vertical distance falls to about 0.88 eV. The other spin's edge lies about 2.49 eV higher.", "Holes, whose edge lies at the zone-boundary point k = (0, 0.5, 0.5): 9.72 mₑ at 10° from c, 19.5 at 9° from the normal to the bc plane and 160 at 2° from the normal to the ac plane, with a harmonic mean of 18.7. Their density-of-states mass, that of one band with both spins which would hold as many carriers as all their valleys do, is 7.03 mₑ. At the edge's own wavevector, the next band of its spin lies 1.23 eV lower. Among the states within 0.1 eV of the edge, that vertical distance falls to about 1.21 eV. The other spin's edge lies about 0.17 eV lower.", "The gap of these bands, 1.69 eV, is well under HSE06's, 4.21, but HSE06 can overstate the gaps of such compounds, so either may be the nearer.", "The remaining notes are on the crystal's structure and ground state.", "The magnetic order is undecided, since the lowest states are too close to rank with confidence.", "With one of its ions in another spin state, the crystal lies lower than in the state to which the values belong."], "on_the_method": {"known_error": "We have no test on magnets or on crystals of molecules or on bands as narrow as its electrons' and holes', whose masses depend strongly on the functional, and whose real carriers often hop as small polarons."}}, "run_times": {"this_property": ["r²SCAN+rVV10 single point with band energies, 5 runs (55 atoms, 96 k-points, spin-polarised): from 40 s (bands at 1 k-point) to 99 s (bands at 320 k-points) on 16 vCPUs (AMD EPYC), summing to 5.9 min.", "BoltzTraP2, band interpolation and Boltzmann transport (55 atoms, 3 bands, 119 irreducible k-points): 3 s on 4 vCPUs (AMD EPYC).", "Together these used 95 vCPU-minutes."]}}